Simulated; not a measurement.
{"formula": "LuFeO3", "space_group": "P6_3cm", "property": "band gap", "method": {"name": "HSE06, without phonons or spin–orbit coupling", "program": "dft", "known_error": "In our tests on 44 magnetic insulators of 3d metals, HSE06 missed the measured gap, mostly an edge of absorption, by 0.7 eV on average, and was usually too wide."}, "notes": ["Whether the gap is direct is judged in the zone of the magnetic cell, which is twice as large as the crystal's primitive cell and folds its bands.", "Excitations within a partly filled d shell can absorb light far below this gap.", "The remaining notes are on the crystal's structure and ground state.", "r²SCAN+U can choose the wrong magnetic order, or give one to a crystal that really has none."], "caution": "The crystal's structure or ground state is in some doubt; see the notes after the results.", "values": {"band_gap_eV": 3.02, "gap_type": "indirect", "least_direct_gap_eV": 3.05, "sizes_of_the_largest_moments_within_atomic_spheres_μB": {"Fe": 3.91, "O": 0.13}}, "measured": ["The measured optical gap is 2 ± 0.1 eV, taking the gap as direct, at an unstated temperature, by optical absorption, on a film, taken here to be of the form with space group P6_3cm (Wang et al., arXiv:1210.0076, 2012).", "A measured optical gap includes the effect of vibrations, which usually narrow it, by as much as 1 eV in the widest gaps. The exciton's binding lowers it too, and only some calculations include that. It can lie above a calculated one where the gap is indirect or forbidden, or where it is read from a Tauc plot, which depends on the kind of transition that is assumed.", "Measured on LuFeO3 (hexagonal, P63cm): band gap 2.0 eV (film, optical transmittance).", "Measured on LuFeO3 (P63cm): optical gap 2.0 eV (give or take 0.1, taking the gap as direct, at an unstated temperature, by optical absorption, on a film).", "Measured: ordered moment 2.84 μB (for Fe, at 6 K, by neutron diffraction, on a bulk sol-gel sample).", "Measured: ordered moment 2.84 μB (for Fe, 6 K, neutron diffraction)."], "structure": {"cell": {"a": 5.966, "c": 11.722}, "sites": [["Lu", "2a", 0, 0, 0], ["Lu", "4b", "1/3", "2/3", 0.0439], ["Fe", "6c", 0.334, 0, 0.2759], ["O", "2a", 0, 0, 0.3003], ["O", "4b", "1/3", "2/3", 0.2555], ["O", "6c", 0.3044, 0, 0.1105], ["O", "6c", 0.3621, 0, 0.4397]], "relaxed_in": "r²SCAN+U (U = 2.5 eV on Fe)", "starting_structure": "a calculated one from the Materials Project"}, "ground_state": {"method": "r²SCAN+U", "program": "dft", "energy_above_hull_meV_per_atom": 0, "band_gap_eV": 1.91, "magnetic_order": "antiferromagnetic"}, "notes_on_the_results": {"notes": ["The remaining notes are on the crystal's structure and ground state.", "In rougher runs, whose k-points may differ, another magnetic order lies only 0.1 meV per Fe above the one that is given, and has a gap in r²SCAN+U that is about 0.3 eV narrower.", "A non-collinear magnetic order, of which none was calculated, is likely to be lower.", "In its magnetic order, a distortion shifts atoms by up to 0.02 Å, which is averaged out in the structure that is given."]}, "run_times": {"this_property": ["HSE06 single point with band energies (60 atoms, 8 k-points, bands at 3 k-points, spin-polarised): 3.0 min on 32 vCPUs (AMD EPYC)."]}}